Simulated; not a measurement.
{"formula": "Ca2MgZn3", "space_group": "P6_3/mmc", "property": "orbital make-up of the electronic states", "method": {"name": "r²SCAN, with Löwdin's projections of the states", "program": "our DFT code", "known_error": "In our tests on 61 crystals, our DFT code and VASP agreed within 0.05 eV on a centre and 1 point on a share nine times in ten, but another choice of orbitals often changes a share by 10 to 60% of itself, and typically moves a centre by 0.1 eV, or by 0.3 for an early metal's d and 0.7 for a metal's p."}, "notes": ["Our DFT code projects the states on free atoms' orbitals, made orthogonal by Löwdin's method, and our own script averages over energy, so counts and shares are approximate.", "A shell's centre is the mean energy of the middle 80% of its filled states, over all its element's atoms, and its marks are the means around their 10% and 90% points. Its count includes its share of the bonds, so a formally empty shell has one too.", "In our tests against measurement (in arXiv:1505.05245 and arXiv:2007.11150), r²SCAN put the d states of Zn and Cd 1.6 to 3.2 eV too high.", "Energies are from the Fermi level, and states are counted down to −17 eV. A shell may have gaps between its marks, so its centre is a mean and needn't be a level. Weight in a distant band can pull a mark far out, and the centre too.", "Densities of states are of both spins, and are converged to about 5%, except beside narrow peaks and in dips. Those at the Fermi level are averaged over about 0.1 eV, so beside a steep edge they take in its tail.", "The empty d shell of Ca is projected on for the shares, and not for the counts.", "The d shell of Ca is wide enough to take in part of the neighbours' states, so its weight at the Fermi level can be too high."], "caution": "Some of these results are doubtful; see the notes after them.", "structure": {"cell": {"a": 5.718, "c": 9.129}, "sites": [["Ca", "4f", "1/3", "2/3", 0.0647], ["Mg", "2a", 0, 0, 0], ["Zn", "6h", 0.8258, 0.6516, 0.25]], "relaxed_in": "r²SCAN", "starting_structure": "a calculated one from the Alexandria database"}, "values": {"filled_shells": {"Zn 3d": {"electrons_per_atom": 10.0, "centre_eV": -7.21, "lower_mark_eV": -7.5, "upper_mark_eV": -7.0}}, "states_at_the_fermi_level_per_eV_per_atom": 0.52, "mean_states_per_eV_per_atom_in_ranges_from_the_fermi_level": {"−1.5 to 0 eV": 0.48, "−0.3 to 0 eV": 0.64, "0 to 0.3 eV": 0.48, "0 to 1.5 eV": 0.51}, "shares_at_the_fermi_level_percent": {"Ca 3d": 41, "Zn 3d": 1, "the rest": 58}, "states_at_the_fermi_level_per_eV_per_atom_of_its_element": {"Ca 3d": 0.65, "Zn 3d": 0.006}}, "ground_state": {"method": "r²SCAN", "program": "our DFT code", "energy_above_hull_meV_per_atom": 44, "magnetic_order": "none"}, "notes_on_the_results": {"notes": ["Within 1.5 eV of the Fermi level the density of states, per eV and atom and averaged over about 0.1 eV, is highest (0.66) at −0.15 eV. Within 1.5 eV of the Fermi level it is lowest (0.29) at the lower end of that range.", "The rest of the states lies in shells that aren't named, such as most elements' outer s, or in no orbital, as between the atoms. At the Fermi level it is so large that the named shells are a poor description. Most metals' empty p shells aren't projected on, so their neighbours' counts and shares take in part of that weight."]}, "run_times": {"this_property": ["Our DFT code, r²SCAN single point with density of states, 2 runs (12 atoms, 196 k-points, 1,352-point k-mesh for the density of states): 14 to 16 s each on 16 vCPUs (AMD EPYC).", "Of these, the runs added for the analysis of the shells (methods run: r²SCAN) used 3.7 vCPU-minutes.", "Of these, the runs added for the analysis of the Fermi level (methods run: r²SCAN) used 4.3 vCPU-minutes.", "A calculation may also rest on runs that weren't added for it."]}}